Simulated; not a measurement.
{"material": "amorphous Sc₂O₃", "defect": "interstitial Ag", "method": "These results are calculated by density functional theory, in the hybrid HSE06 unless a key names another functional. The film is modelled by 6 periodic cells, with no surface, which were chosen from 11 for a low energy and a wide gap. First the learned potential PET-MAD-S 1.6 quenched them from the melt at about 300 K/ps, with springs to keep hot anions from pairing. r²SCAN then aged each by keeping whichever of over 100 local disturbances lowered it, and r²SCAN+rVV10 relaxed it to zero stress. Plain r²SCAN then relaxed its atoms once more. Each site is a random hollow of a cell. The film only relaxes about the defect, and isn't melted or annealed with it, so an impurity that was there during growth may be bonded otherwise. The search can move the defect by a bond or more, and to another place at each charge. Our plane-wave PAW DFT code relaxed each charge at fixed volume and spin, first in r²SCAN (500 eV) from distorted starts and from the neighbouring charges' structures, and then in HSE06 (450 eV) from the best of those, at Γ. Spin–orbit coupling and zero-point motion are left out. Charged cells have Kumagai and Oba's correction, and vertical levels that of Gake et al., both in our own code, with the film's dielectric constants from perturbation theory in r²SCAN, at Γ in one to three of its cells.", "known_error": "In our tests, mostly on vacancies, H and main-group guests in oxides and nitrides, a site's thermodynamic level in HSE06 moved by 0.05 eV in VASP at the same structures (root mean square), by 0.2 in a cell four times as large, and by 0.2 with 60% more starts, which moved a mean of six sites by 0.1. Most hardly moved, and a few by 1 eV or more. Those starts moved HSE06's vertical levels by 0.4 eV, and formation energies in both HSE06 and r²SCAN by 0.2, apart from two sites in Si₃N₄. Where we compared them, HSE06's gaps of such cells lay from about 1.5 eV under measured ones (SiO₂ and AlN) to about 1 over (Nb₂O₅), so whether a level near an edge is in a real film's gap isn't settled.", "check_against_measurements": "In HSE06, eleven vertical levels in amorphous oxides were 0.9 eV from measured absorption, photoemission and detrapping energies (root mean square), which misses our bar of 0.6, though an absorption also has the attraction that these leave out. The error in a change was 1.2 eV, against 2.1 for predicting none. HSE06's thermodynamic levels in two silicate glasses failed against redox potentials in melts: under 80% of pairs were in order, and changes were worse than predicting none. A melt compensates each charge and these cells don't, and the errors follow the defect's charge, by about 1 eV for each unit.", "warnings": [], "definitions": "A level is the Fermi level at which two relaxed charges are equal in energy, whatever barrier lies between them. A vertical level keeps the atoms of its first charge, and has no attraction between electron and hole. Each method's edges are its own highest filled and lowest empty levels of the same cell with nothing added. They can be tail states, and they and the film's own traps can lie on the miscoordinated atoms that a fast quench leaves. U is the level at which a charge gains an electron less that at which it loses one. It is given only at sites where every carrier is on or beside the defect, and the spin on the Ag changes in both steps with no bond between anions made or broken, so its mean needn't be the difference of the mean levels. A carrier counts as spread if under about half of it lies in a sphere of 15 atoms' volume. So small a cell can't hold a shallow, hydrogen-like state. A state with no unpaired electron is spin-restricted. Each method has its own state of each charge, which is the lowest that it found, except that one with a spread carrier has to be 0.7 eV lower to count, and one with a carrier trapped elsewhere 0.5 eV. Charges that weren't tried can be lower, as the film itself can trap further carriers. A bond is any contact within 0.45 Å of the covalent radii's sum that no third atom bridges at over 80°. Formation energies have the Fermi level at the method's own valence edge, and exchange atoms with fcc Ag. They leave out what the glass itself gained, where undoing the defect shows a gain. If the Ag held all the change, its formal valence would be the charge.", "charges_tried": ["+3", "+2", "+1", "0", "−1"], "sites": 6, "levels": [{"charges": "+3/+2", "above_valence_edge_in_hse06_ev": {"mean": 1.47, "standard_deviation": 0.57, "sites": 6}, "below_conduction_edge_in_hse06_ev": {"mean": 4.01, "standard_deviation": 0.61, "sites": 6}, "above_valence_edge_by_site_in_hse06_ev": [1.18, 1.31, 1.04, 1.0, 1.87, 2.45], "above_valence_edge_where_all_carriers_are_on_or_beside_the_defect_in_hse06_ev": {"mean": 1.13, "standard_deviation": 0.14, "sites": 4}, "above_valence_edge_in_r2scan_ev": {"mean": 0.7, "standard_deviation": 0.39, "sites": 6}, "notes_on_hse06": ["At 2 of the 6 sites a carrier lies mainly on the film's atoms beyond the defect's first neighbours at charge +3, in a trap that the film has anyway or that the defect made."]}, {"charges": "+2/+1", "above_valence_edge_in_hse06_ev": {"mean": 1.03, "standard_deviation": 0.31, "sites": 6}, "below_conduction_edge_in_hse06_ev": {"mean": 4.46, "standard_deviation": 0.23, "sites": 6}, "above_valence_edge_by_site_in_hse06_ev": [1.09, 1.36, 0.77, 1.43, 0.72, 0.79], "above_valence_edge_in_r2scan_ev": {"mean": 0.48, "standard_deviation": 0.29, "sites": 6}}, {"charges": "+1/0", "above_valence_edge_in_hse06_ev": {"mean": 4.31, "standard_deviation": 0.41, "sites": 6}, "below_conduction_edge_in_hse06_ev": {"mean": 1.17, "standard_deviation": 0.34, "sites": 6}, "above_valence_edge_by_site_in_hse06_ev": [4.57, 4.51, 3.99, 4.92, 3.97, 3.92], "above_valence_edge_in_r2scan_ev": {"mean": 3.48, "standard_deviation": 0.4, "sites": 6}}, {"charges": "0/−1", "above_valence_edge_in_hse06_ev": {"mean": 3.86, "standard_deviation": 0.39, "sites": 6}, "below_conduction_edge_in_hse06_ev": {"mean": 1.62, "standard_deviation": 0.28, "sites": 6}, "above_valence_edge_by_site_in_hse06_ev": [4.22, 4.18, 3.25, 4.15, 3.66, 3.71], "above_valence_edge_in_r2scan_ev": {"mean": 3.06, "standard_deviation": 0.39, "sites": 6}}, {"charges": "+3/+1", "above_valence_edge_in_hse06_ev": {"mean": 1.25, "standard_deviation": 0.24, "sites": 6}, "below_conduction_edge_in_hse06_ev": {"mean": 4.24, "standard_deviation": 0.23, "sites": 6}, "above_valence_edge_by_site_in_hse06_ev": [1.14, 1.33, 0.9, 1.21, 1.29, 1.62], "above_valence_edge_where_all_carriers_are_on_or_beside_the_defect_in_hse06_ev": {"mean": 1.15, "standard_deviation": 0.18, "sites": 4}, "above_valence_edge_in_r2scan_ev": {"mean": 0.59, "standard_deviation": 0.21, "sites": 6}, "notes_on_hse06": ["At 2 of the 6 sites a carrier lies mainly on the film's atoms beyond the defect's first neighbours at charge +3, in a trap that the film has anyway or that the defect made."]}, {"charges": "+1/−1", "above_valence_edge_in_hse06_ev": {"mean": 4.09, "standard_deviation": 0.38, "sites": 6}, "below_conduction_edge_in_hse06_ev": {"mean": 1.4, "standard_deviation": 0.29, "sites": 6}, "above_valence_edge_by_site_in_hse06_ev": [4.39, 4.34, 3.62, 4.54, 3.81, 3.82], "above_valence_edge_in_r2scan_ev": {"mean": 3.27, "standard_deviation": 0.38, "sites": 6}}], "vertical_levels": [{"from_charge": "+3", "to_charge": "+2", "above_valence_edge_in_hse06_ev": {"mean": 2.54, "standard_deviation": 0.2, "sites": 4}, "below_conduction_edge_in_hse06_ev": {"mean": 2.98, "standard_deviation": 0.12, "sites": 4}, "above_valence_edge_by_site_in_hse06_ev": [2.69, 2.73, 2.38, 2.35, null, null], "notes_on_hse06": ["At 2 of the 6 sites there is no value, as a carrier lay away from the defect, the orbital nearest the gap wasn't the defect's, the changed state wasn't found on it, or a calculation failed. The mean leaves such sites out."]}, {"from_charge": "+2", "to_charge": "+3", "above_valence_edge_in_hse06_ev": {"mean": -0.29, "standard_deviation": 0.28, "sites": 5}, "below_conduction_edge_in_hse06_ev": {"mean": 5.77, "standard_deviation": 0.26, "sites": 5}, "above_valence_edge_by_site_in_hse06_ev": [-0.5, -0.03, -0.21, -0.05, -0.66, null], "notes_on_hse06": ["At 5 of the 6 sites it lies within the valence band.", "At 1 of the 6 sites there is no value, as a carrier lay away from the defect, the orbital nearest the gap wasn't the defect's, the changed state wasn't found on it, or a calculation failed. The mean leaves such sites out."]}, {"from_charge": "+2", "to_charge": "+1", "above_valence_edge_in_hse06_ev": {"mean": 2.41, "standard_deviation": 0.33, "sites": 6}, "below_conduction_edge_in_hse06_ev": {"mean": 3.07, "standard_deviation": 0.31, "sites": 6}, "above_valence_edge_by_site_in_hse06_ev": [2.17, 2.79, 2.52, 2.79, 2.1, 2.12]}, {"from_charge": "+1", "to_charge": "+2", "above_valence_edge_in_hse06_ev": {"mean": -0.09, "standard_deviation": 0.32, "sites": 5}, "below_conduction_edge_in_hse06_ev": {"mean": 5.61, "standard_deviation": 0.26, "sites": 5}, "above_valence_edge_by_site_in_hse06_ev": [0.06, 0.02, null, 0.31, -0.46, -0.38], "notes_on_hse06": ["At 1 of the 6 sites there is no value, as a carrier lay away from the defect, the orbital nearest the gap wasn't the defect's, the changed state wasn't found on it, or a calculation failed. The mean leaves such sites out.", "At 2 of the 6 sites it lies within the valence band."]}, {"from_charge": "+1", "to_charge": "0", "above_valence_edge_in_hse06_ev": {"mean": 5.18, "standard_deviation": 0.1, "sites": 3}, "below_conduction_edge_in_hse06_ev": {"mean": 0.2, "standard_deviation": 0.21, "sites": 3}, "above_valence_edge_by_site_in_hse06_ev": [null, null, 5.22, null, 5.26, 5.07], "notes_on_hse06": ["At 3 of the 6 sites there is no value, as a carrier lay away from the defect, the orbital nearest the gap wasn't the defect's, the changed state wasn't found on it, or a calculation failed. The mean leaves such sites out."]}, {"from_charge": "0", "to_charge": "+1", "above_valence_edge_in_hse06_ev": {"mean": 2.92, "standard_deviation": 0.59, "sites": 6}, "below_conduction_edge_in_hse06_ev": {"mean": 2.57, "standard_deviation": 0.5, "sites": 6}, "above_valence_edge_by_site_in_hse06_ev": [3.19, 3.23, 2.22, 3.79, 2.41, 2.66]}, {"from_charge": "0", "to_charge": "−1", "above_valence_edge_in_hse06_ev": {"mean": 4.93, "standard_deviation": 0.47, "sites": 6}, "below_conduction_edge_in_hse06_ev": {"mean": 0.56, "standard_deviation": 0.38, "sites": 6}, "above_valence_edge_by_site_in_hse06_ev": [5.24, 5.07, 4.32, 5.61, 4.58, 4.74], "notes_on_hse06": ["At 1 of the 6 sites it lies within the conduction band."]}, {"from_charge": "−1", "to_charge": "0", "above_valence_edge_in_hse06_ev": {"mean": 2.81, "standard_deviation": 0.37, "sites": 6}, "below_conduction_edge_in_hse06_ev": {"mean": 2.68, "standard_deviation": 0.27, "sites": 6}, "above_valence_edge_by_site_in_hse06_ev": [3.2, 3.22, 2.26, 2.88, 2.72, 2.56]}], "u_by_charge_in_hse06_ev": {"+2": {"mean": 0.03, "standard_deviation": 0.3, "sites": 4}, "+1": {"mean": 3.29, "standard_deviation": 0.16, "sites": 6}, "0": {"mean": -0.45, "standard_deviation": 0.24, "sites": 6}}, "states_in_hse06": [{"charge": "+3", "sites_by_where_its_carriers_lie": {"on or beside the defect": 4, "some trapped elsewhere in the film": 2}, "sites_where_it_is_the_lowest_of_the_charges_tried_somewhere_in_the_gap": 6, "sites_by_unpaired_electrons": {"0": 6}, "sites_with_a_new_bond_between_anions": {"O–O": 2}, "the_guests_spin_and_bonds_are_of": "the 4 of these sites with no carrier elsewhere", "bonds_of_the_added_Ag": {"O": {"mean_number": 5.0, "mean_length_angstrom": 2.09}, "Sc": {"mean_number": 0.2, "mean_length_angstrom": 2.96}}, "formation_energy_in_r2scan_ev": {"mean": -0.67, "standard_deviation": 0.61, "sites": 6}}, {"charge": "+2", "sites_by_where_its_carriers_lie": {"on or beside the defect": 6}, "sites_where_it_is_the_lowest_of_the_charges_tried_somewhere_in_the_gap": 2, "sites_by_unpaired_electrons": {"1": 6}, "sites_by_element_with_most_spin": {"Ag": 6}, "spin_on_the_added_Ag_where_the_state_has_unpaired_electrons": {"mean": 0.4, "standard_deviation": 0.02, "sites": 6}, "bonds_of_the_added_Ag": {"O": {"mean_number": 4.3, "mean_length_angstrom": 2.18}, "Sc": {"mean_number": 0.3, "mean_length_angstrom": 3.01}}, "formation_energy_in_r2scan_ev": {"mean": 0.03, "standard_deviation": 0.69, "sites": 6}}, {"charge": "+1", "sites_by_where_its_carriers_lie": {"on or beside the defect": 6}, "sites_where_it_is_the_lowest_of_the_charges_tried_somewhere_in_the_gap": 6, "sites_by_unpaired_electrons": {"0": 6}, "bonds_of_the_added_Ag": {"O": {"mean_number": 3.7, "mean_length_angstrom": 2.29}, "Sc": {"mean_number": 1.0, "mean_length_angstrom": 2.77}}, "formation_energy_in_r2scan_ev": {"mean": 0.51, "standard_deviation": 0.82, "sites": 6}}, {"charge": "0", "sites_by_where_its_carriers_lie": {"on or beside the defect": 6}, "sites_where_it_is_the_lowest_of_the_charges_tried_somewhere_in_the_gap": 0, "sites_by_unpaired_electrons": {"1": 6}, "sites_by_element_with_most_spin": {"Ag": 6}, "spin_on_the_added_Ag_where_the_state_has_unpaired_electrons": {"mean": 0.31, "standard_deviation": 0.06, "sites": 6}, "bonds_of_the_added_Ag": {"O": {"mean_number": 3.0, "mean_length_angstrom": 2.34}, "Sc": {"mean_number": 2.3, "mean_length_angstrom": 2.78}}, "formation_energy_in_r2scan_ev": {"mean": 3.99, "standard_deviation": 1.05, "sites": 6}}, {"charge": "−1", "sites_by_where_its_carriers_lie": {"on or beside the defect": 6}, "sites_where_it_is_the_lowest_of_the_charges_tried_somewhere_in_the_gap": 6, "sites_by_unpaired_electrons": {"0": 6}, "bonds_of_the_added_Ag": {"Sc": {"mean_number": 4.7, "mean_length_angstrom": 2.79}, "O": {"mean_number": 1.7, "mean_length_angstrom": 2.34}}, "formation_energy_in_r2scan_ev": {"mean": 7.05, "standard_deviation": 1.33, "sites": 6}}], "film": {"cells": 6, "atoms_in_a_cell": {"O": 63, "Sc": 42}, "atoms_of_all_its_cells_by_number_of_bonds_in_r2scan": {"O": {"3": 54, "4": 289, "5": 35}, "Sc": {"5": 50, "6": 171, "7": 31}}, "density_in_r2scan_rvv10_g_per_cm3": 3.82, "static_dielectric_constant_in_r2scan": 20.23, "electronic_dielectric_constant_in_r2scan": 4.37, "gap_in_hse06_ev": 5.48, "gap_in_r2scan_ev": 4.2, "cells_found_to_trap_one_hole_stably_with_nothing_added_in_hse06": "6 of 6", "level_of_that_hole_above_valence_edge_in_hse06_ev": {"mean": 0.9, "standard_deviation": 0.07, "sites": 6}, "cells_found_to_trap_one_electron_stably_with_nothing_added_in_hse06": "6 of 6", "level_of_that_electron_above_valence_edge_in_hse06_ev": {"mean": 4.99, "standard_deviation": 0.14, "sites": 6}}, "run_times": ["a batch of r²SCAN relaxations in our DFT code, 181 runs (105 to 106 atoms): 13 to 446 s each on 16 vCPUs (AMD EPYC).", "a batch of HSE06 relaxations in our DFT code, 48 runs (105 to 106 atoms): 36 to 509 s each on 16 vCPUs (AMD EPYC).", "a batch of HSE06 single points in our DFT code, 6 runs (106 atoms): 347 to 2,391 s each on 16 vCPUs (AMD EPYC)."]}